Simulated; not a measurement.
{"formula": "NiInIO6", "space_group": "P4_2nm", "property": "effective masses", "method": {"name": "r²SCAN without spin–orbit coupling or phonons, as the bare bands' conductivity masses, averaged over each edge's carriers at 300 K", "program": "The DFT code and BoltzTraP2 26.3.1", "known_error": "We have no test on magnets or on bands as narrow as its holes', whose masses depend strongly on the functional, and whose real carriers often hop as small polarons."}, "notes": ["A carrier's mass is the harmonic mean over directions.", "The distance to the next band is the least at one k-point, among the states within 0.1 eV of the edge.", "The masses are averaged over magnetic domains.", "The moments are held in their order, which a real crystal may have lost at 300 K. Another order, even of nearly the same energy, can halve or double a heavy mass.", "The remaining notes are on the crystal's structure and ground state.", "r²SCAN can choose the wrong magnetic order, or give one to a crystal that really has none."], "caution": "Some of these results are doubtful; see the notes after them.", "values": {"electron_mass_mₑ": 0.32, "electron_masses_by_direction_mₑ": {"in the ab plane": 0.34, "along c": 0.3}, "electron_density_of_states_mass_mₑ": 0.32, "effective_density_of_conduction_states_at_300_K_per_cm3": 4.5e+18, "distance_to_the_next_conduction_band_of_its_spin_eV": 1.46, "hole_mass_mₑ": 19, "hole_masses_by_direction_mₑ": {"in the ab plane": 25, "along c": 13}, "hole_density_of_states_mass_mₑ": 14, "effective_density_of_valence_states_at_300_K_per_cm3": 1.3e+21, "distance_to_the_next_valence_band_of_its_spin_eV": 0.0}, "structure": {"cell": {"a": 4.716, "c": 9.305}, "sites": [["Ni", "2a", 0, 0, 0], ["In", "2a", 0, 0, 0.3293], ["I", "2a", 0, 0, 0.6655], ["O", "4c", 0.1821, 0.1821, 0.8217], ["O", "4c", 0.1924, 0.1924, 0.5162], ["O", "4c", 0.2162, 0.2162, 0.161]], "relaxed_in": "r²SCAN", "starting_structure": "a calculated one from the Alexandria database"}, "ground_state": {"method": "r²SCAN", "program": "dft", "energy_above_hull_meV_per_atom": 2, "magnetic_order": "antiferromagnetic"}, "notes_on_the_results": {"notes": ["The gap of these bands, 1.00 eV, is well under HSE06's, 2.54, but HSE06 can overstate the gaps of such compounds, so either may be the nearer.", "The magnetic cell is twice as large as the crystal's primitive cell. That folds the bands, so the next band can be the same one, brought from another wavevector.", "The remaining notes are on the crystal's structure and ground state.", "Without a U, the gap in r²SCAN of a compound with moments on an open d shell can be several times too narrow."]}, "run_times": {"this_property": ["r²SCAN single point with band energies, 7 runs (36 atoms, 96 k-points, spin-polarised): from 1.9 min (bands at 52 k-points) to 9.9 min (bands at 227 k-points) on 16 vCPUs, summing to 32 min.", "BoltzTraP2, band interpolation and Boltzmann transport (36 atoms, 18 bands, 404 irreducible k-points): 21 s on 4 vCPUs (AMD EPYC).", "Together these used 8.6 vCPU-hours."]}}